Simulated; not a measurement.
{"property": "how strain changes a hop's barrier", "host": "C54 TiSi2", "formula": "TiSi2", "defect": "Ge on a site of Ti paired with a vacancy of Ti", "symbol": "Ge_Ti–v_Ti", "method": "Plane-wave PAW DFT, in a supercell of 96 sites with 4×4×4 k-points, Methfessel–Paxton smearing of 0.2 eV and the defect's own symmetry, at 0 K and without vibrations, dispersion or spin–orbit coupling. The starts are the lowest form and the highest saddle of the lowest path for long-range travel that a search with elastic bands had found in r²SCAN, without strain and with an older build. That path keeps the vacancy within 4.9 Å of the guest. PBEsol relaxed the atoms to 0.005 eV/Å without strain, and to 0.01 at each strain of the series. The saddle, to twice those forces, came from a minimum-mode search on 2×2×2 k-points that tested its curvature and order once but not its ends, and was mostly followed by relaxations across that mode and our own Newton steps along it. r²SCAN and RPBE each moved the atoms again, without strain. Each method has its own lattice and elastic constants, and its cutoff's middle is 390 eV in PBEsol, 450 eV in r²SCAN and 390 eV in RPBE. Each relaxed cell was searched for lower electronic states of that symmetry. A strained one starts from the unstrained structure and magnetic order, so another form may come lower under strain. Dipoles come from the stress less the perfect supercell's, averaged over the defect's own symmetry.", "known_error": "This kind missed its check against measurements. The main methods missed five measured migration volumes, all small and four of them in metals, by 93% of their mean size on average, and one in its sign. PBEsol came within 15% on average of ten activation volumes of diffusion in Cu, Ag, Au and Al, but those are mostly the vacancy's formation. Five interstitials' anisotropies at rest in bcc metals came within 4% on average, though four were measured only as one range. No compound or saddle's anisotropy was checked. The k-mesh suits the barrier and the migration volume, in which its error mostly cancels, but is coarse for each state's own relaxation volume and dipole. ", "definitions": "Strain and stress are positive in tension. The conventional cell's a lies along x and its b in the plane of x and y, and tensors are listed as xx, yy, zz, yz, xz and xy. The elastic dipole is minus the formation energy's slope in the strain, with the atoms' chemical potentials fixed. The relaxation volume is that energy's slope in the pressure, where 1 Å³ is 6.24 meV/GPa. It's the crystal's change of volume at a fixed number of sites. An atom's listed neighbours are only its nearest, and may leave out bonds that are over about a tenth longer. So these volumes and the series leave out the new site that a vacancy's atom may take elsewhere, which its formation volume and enthalpy would include. The barrier is the saddle's energy over the lowest form's, which needn't lie beside it, and leaves out the defect's formation. The migration dipole is the saddle's less the mean over the lowest form's orientations, and a positive migration volume means that pressure raises the barrier. Under biaxial strain the crystal is a film on the named plane with a free face, and under uniaxial stress a bar along the named direction with free sides, both by linear elasticity.", "notes": ["In this host the slopes under biaxial strain or uniaxial stress may depend on the k-mesh. In three of eight repeats on a finer k-mesh in non-cubic metals, a single defect's slope under biaxial strain or uniaxial stress moved by 12 to 17%, while its volume held.", "Another form lay within 0.15 eV of the lowest, and could fall below it under strain.", "Without strain, one such path runs only along one line, or any equivalent one, and the search found none as low that spreads further.", "At a biaxial strain of -2% in PBEsol, the lowest form may have changed its form, as an atom moved 0.34 Å."], "host_crystal": {"space_group": "Fddd", "a_b_c_Å": {"PBEsol": [4.761, 8.179, 8.499], "r²SCAN": [4.779, 8.228, 8.52], "RPBE": [4.836, 8.321, 8.611]}, "volume_per_atom_Å3": {"PBEsol": 13.79, "r²SCAN": 13.96, "RPBE": 14.44}, "bulk_modulus_GPa": {"PBEsol": 151, "r²SCAN": 147, "RPBE": 133}, "elastic_constants_in_PBEsol_GPa": {"C11": 336, "C12": 31, "C13": 87, "C22": 338, "C23": 27, "C33": 428, "C44": 76, "C55": 111, "C66": 124}}, "lowest_form": {"structure_in_PBEsol": {"point_group_within_0.04_Å": "1", "in_words": "One Ge has 4 Si at 2.55 to 2.80 Å and 3 Ti at 2.63 to 2.82 Å, and lies 0.20 Å from a site of Si, which in the perfect crystal has 10 neighbours at a mean 2.65 Å. One Si has 6 Si at 2.46 to 2.71 Å, and lies 0.42 Å from a site of Ti, which in the perfect crystal has 10 neighbours at a mean 2.66 Å. A site of Ti, which in the perfect crystal has 10 neighbours at a mean 2.66 Å, is empty, with 1 Ge at 2.34 Å, 3 Si at 2.39 to 2.55 Å and 6 Si at 2.72 to 2.89 Å from its middle.", "nearest_atoms_Å": ["Si -1.16 -1.42 -0.65", "Ge 1.13 0.41 -0.67", "Si 1.13 1.66 3.34", "Si -1.07 0.37 3.35", "Si 0.10 -1.88 1.41", "Si 2.44 -0.36 1.39", "Si -1.14 1.81 -0.80", "Si -2.33 -1.66 -2.91", "Si -2.37 -0.28 1.30", "Si -1.15 -3.99 -0.80", "Ti 2.37 0.98 -2.92", "Si -0.04 -0.29 -2.96", "Si -3.63 -2.44 -0.78", "Si -2.34 2.35 1.34", "Si 1.33 -2.48 -0.83", "Ti 1.20 3.10 -0.82", "Si 2.41 2.38 1.31", "Si 0.03 3.78 1.34", "Si 3.59 1.73 -0.82", "Ti 3.55 -1.01 -0.79"]}, "Bader_charges_and_volumes_in_PBEsol": "Ge -0.31 e and 17.9 Å³; Si -0.05 e and 15.2 Å³; the perfect host's Si -0.54 e and 15.6 Å³; the perfect host's Ti +1.08 e and 10.2 Å³", "elastic_dipole_eV": {"PBEsol": [-6.8, 3.7, 3.4, -1.8, 2.6, -2.7], "r²SCAN": [-7.5, 6.8, 3.1, -3.2, 2.8, -2.7], "RPBE": [-6.0, 5.3, 4.1, -2.8, 2.4, -3.0]}, "relaxation_volume_Å3": {"PBEsol": 0.0, "r²SCAN": 1.0, "RPBE": 1.3}}, "saddle": {"structure_in_PBEsol": {"point_group_within_0.04_Å": "1", "in_words": "One Ge has 2 Si at 2.28 to 2.39 Å, 1 Ti at 2.45 Å and 1 Si at 2.59 Å, and lies 1.00 Å from a site of Si, which in the perfect crystal has 10 neighbours at a mean 2.65 Å. One Si has 2 Si at 2.27 to 2.30 Å, 1 Ge at 2.28 Å and 1 Ti at 2.58 Å, and lies 0.74 Å from a site of Ti, which in the perfect crystal has 10 neighbours at a mean 2.66 Å. One Ti lies between the sites, with 1 Si at 2.41 Å, 1 Ge at 2.45 Å and 3 Si at 2.58 to 2.69 Å. A site of Ti, which in the perfect crystal has 10 neighbours at a mean 2.66 Å, is empty, with 8 Si at 2.40 to 2.77 Å, 1 Si at 3.14 Å and 1 Ge at 3.38 Å from its middle. A site of Ti, which in the perfect crystal has 10 neighbours at a mean 2.66 Å, is empty, with 3 Si at 2.33 to 2.45 Å, 6 Si at 2.73 to 2.87 Å and 1 Ge at 3.46 Å from its middle. The host's other largest moves are Si by 0.44 Å and Si by 0.37 Å.", "nearest_atoms_Å": ["Si -1.98 -0.86 -2.67", "Ti 0.58 0.61 0.88", "Ge -1.07 -0.38 -0.62", "Si -3.06 0.26 -4.32", "Si -0.41 -1.52 -4.22", "Si 0.85 0.78 -1.90", "Si -3.01 -1.51 0.21", "Si -0.44 -1.37 4.31", "Si 0.71 2.41 2.47", "Si 1.76 -0.08 4.30", "Si 2.94 0.65 2.20", "Si 2.99 1.98 -1.92", "Si 1.84 -1.54 0.20", "Ti -2.90 -2.79 -4.10", "Si -0.60 2.77 0.07", "Si -1.73 -2.06 2.28", "Si -1.78 0.55 2.32", "Si 4.21 -0.01 0.10", "Si 4.20 2.69 0.15", "Si 0.64 -3.46 2.30"]}, "Bader_charges_and_volumes_in_PBEsol": "Ge -0.58 e and 16.7 Å³; Si -0.08 e and 14.1 Å³; Ti +1.12 e and 12.1 Å³", "elastic_dipole_eV": {"PBEsol": [1.4, 16.6, 17.8, -0.5, 2.5, -2.4], "r²SCAN": [1.1, 20.4, 19.9, -1.4, 2.4, -3.0], "RPBE": [2.1, 17.8, 17.4, -0.6, 2.0, -2.5]}, "relaxation_volume_Å3": {"PBEsol": 12.3, "r²SCAN": 14.9, "RPBE": 14.7}}, "hop": {"largest_moves_between_its_ends": "Ti by (-1.2, -2.1, 2.2) Å and Si by (0.1, 1.1, 0.0) Å", "barrier_eV": {"PBEsol": 3.45, "r²SCAN": 3.22, "RPBE": 3.06}, "migration_dipole_eV": {"PBEsol": [8.2, 12.9, 14.4, -0.5, 2.5, -2.4], "r²SCAN": [8.6, 13.5, 16.8, -1.4, 2.4, -3.0], "RPBE": [8.1, 12.4, 13.4, -0.6, 2.0, -2.5]}, "migration_volume_Å3": {"PBEsol": 12.3, "r²SCAN": 13.8, "RPBE": 13.4}, "slopes_of_the_barrier": {"meV_per_%_of_biaxial_strain": {"(0 0 1)": {"PBEsol": -173, "r²SCAN": -178, "RPBE": -169}}, "meV_per_%_of_strain_under_uniaxial_stress": {"[1 0 0]": {"PBEsol": -44, "r²SCAN": -46, "RPBE": -46}}}, "classical_rates_with_an_assumed_prefactor_of_1e13_per_s": {"at_400_°C": {"log10_of_hops_per_s": {"PBEsol": -12.8, "r²SCAN": -11.1, "RPBE": -9.9}, "factor_at_1_GPa_of_pressure": {"PBEsol": 0.26, "r²SCAN": 0.23, "RPBE": 0.24}, "range_of_the_methods_in_decades": 2.9}}}, "agreement_of_the_methods": "Each of the defect's volumes and slopes has 3 methods. Of the 5 that aren't close to zero, they differ on the sign of 1 (the volume of the lowest form), and their range is a median 11% of the largest size.", "series_in_PBEsol": {"hydrostatic_pressure": {"volume_change_%": [-1.5, 0.0, 1.5], "pressure_GPa": [2.35, 0.0, -2.19], "lowest_form": {"mean_distance_from_Ge_to_its_4_nearest_Si_Å": [2.658, 2.672, 2.686], "mean_distance_from_an_empty_site_of_Ti_to_its_neighbours_less_any_that_has_left_its_site_Å": [2.61, 2.63, 2.649]}, "saddle": {"mean_distance_from_Ge_to_its_2_nearest_Si_Å": [2.33, 2.337, 2.344], "mean_distance_from_an_empty_site_of_Ti_to_its_neighbours_less_any_that_has_left_its_site_Å": [2.729, 2.747, 2.763]}, "barrier_eV": [3.625, 3.448, 3.276]}, "biaxial_strain_on_(0 0 1)": {"strain_%": [-2.0, -1.0, 0.0, 1.0, 2.0], "stress_GPa": [-7.89, -3.73, 0.0, 3.33, 6.28], "volume_change_per_unit_strain": 1.73, "lowest_form": {"mean_distance_from_Ge_to_its_4_nearest_Si_Å": [2.649, 2.66, 2.672, 2.682, 2.692], "mean_distance_from_an_empty_site_of_Ti_to_its_neighbours_less_any_that_has_left_its_site_Å": [2.579, 2.606, 2.63, 2.652, 2.676]}, "saddle": {"mean_distance_from_Ge_to_its_2_nearest_Si_Å": [2.33, 2.332, 2.337, 2.344, 2.353], "mean_distance_from_an_empty_site_of_Ti_to_its_neighbours_less_any_that_has_left_its_site_Å": [2.704, 2.725, 2.747, 2.768, 2.791]}, "barrier_eV": [3.789, 3.621, 3.448, 3.28, 3.127]}, "uniaxial_stress_along_[1 0 0]": {"strain_%": [-1.0, 0.0, 1.0], "stress_GPa": [-3.27, 0.0, 3.06], "volume_change_per_unit_strain": 0.73, "lowest_form": {"mean_distance_from_Ge_to_its_4_nearest_Si_Å": [2.661, 2.672, 2.682], "mean_distance_from_an_empty_site_of_Ti_to_its_neighbours_less_any_that_has_left_its_site_Å": [2.62, 2.63, 2.639]}, "saddle": {"mean_distance_from_Ge_to_its_2_nearest_Si_Å": [2.331, 2.337, 2.343], "mean_distance_from_an_empty_site_of_Ti_to_its_neighbours_less_any_that_has_left_its_site_Å": [2.736, 2.747, 2.757]}, "barrier_eV": [3.487, 3.448, 3.4]}}, "run_times": ["PBEsol relaxation and search for lower states of the perfect supercell, in the DFT code (96 atoms): 91 s on 32 vCPUs (AMD EPYC).", "PBEsol relaxation and search for lower states, in the DFT code (95 atoms): 218 s on 32 vCPUs (AMD EPYC).", "PBEsol relaxations and searches for lower states under strain of the perfect supercell, in the DFT code, 3 runs (96 atoms): 197 to 378 s each on 32 vCPUs (AMD EPYC).", "PBEsol relaxations and searches for lower states under strain, in the DFT code, 3 runs (95 atoms): 487 to 1,120 s each on 32 vCPUs (AMD EPYC).", "PBEsol saddle search, in the DFT code (95 atoms): 159 s on 32 vCPUs (AMD EPYC).", "PBEsol saddle search and search for lower states, in the DFT code (95 atoms): 278 s on 32 vCPUs (AMD EPYC).", "PBEsol saddle searches and searches for lower states under strain, in the DFT code, 3 runs (95 atoms): 415 to 1,314 s each on 32 vCPUs (AMD EPYC).", "r²SCAN relaxation and search for lower states of the perfect supercell, in the DFT code (96 atoms): 160 s on 32 vCPUs (AMD EPYC).", "r²SCAN relaxation and search for lower states, in the DFT code (95 atoms): 370 s on 32 vCPUs (AMD EPYC).", "r²SCAN saddle search and search for lower states, in the DFT code (95 atoms): 500 s on 32 vCPUs (AMD EPYC).", "RPBE relaxation and search for lower states of the perfect supercell, in the DFT code (96 atoms): 89 s on 32 vCPUs (AMD EPYC).", "RPBE relaxation and search for lower states, in the DFT code (95 atoms): 277 s on 32 vCPUs (Intel Xeon).", "RPBE saddle search and search for lower states, in the DFT code (95 atoms): 392 s on 32 vCPUs (AMD EPYC)."]}